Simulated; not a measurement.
{"formula": "La4Pt5Au2", "space_group": "P2/m", "property": "relaxed structure and formation energy", "method": {"name": "r²SCAN", "program": "our DFT code", "known_error": "On alloys and other crystals with few anions or none in our tests, it missed measured formation enthalpies by 0.05 eV per atom and volumes by 1.5% on average. Its competing phases and elements may have used any of our builds. Put on one zero, their energies agreed within 0.13 meV per atom in nine of ten, but about one magnetic run in fifty ended in another state."}, "notes": ["A learned potential took the relaxation's first steps, and DFT finished it. No distortion of lower symmetry was looked for, except any that an order of spins or orbitals brings, so the crystal may be unstable against one.", "The values with spin–orbit coupling rest on a further run, with no atom moved. All the others leave it out. In our tests on six compounds, our DFT code and VASP differed by 0.01 eV per atom on average in the coupling's effect on the formation energy.", "The hull is built from a list of measured and predicted phases of these elements, in the same method. Most of those were relaxed by a learned potential and then loosely by DFT, which in a few left the potential's cell as it was.", "In our tests the cohesive energies of 22 transition metals missed by 0.4 eV per atom on average, and a compound carries its elements' errors in proportion.", "The states at the Fermi level are averaged over about 0.1 eV.", "A label such as La1 counts that element's sites, in the structure's order.", "The formation energy is relative to double hcp La, fcc Pt and fcc Au.", "Our list of phases has no other structure of this formula, so none was compared."], "values": {"formation_energy_eV_per_atom": -1.104, "energy_above_hull_meV_per_atom": 14, "cohesive_energy_eV_per_atom": 5.74, "band_gap_eV": 0.0, "states_at_fermi_level_per_eV_per_atom": 0.42, "unenhanced_sommerfeld_coefficient_mJ_per_K2_per_mol_of_atoms": 0.98, "density_g_per_cm3": 12.42, "volume_Å3_per_atom": 23.39, "magnetic_order": "none", "formation_energy_with_spin_orbit_eV_per_atom": -1.074, "band_gap_with_spin_orbit_eV": 0.0, "states_at_fermi_level_with_spin_orbit_per_eV_per_atom": 0.42, "dimensions_of_bonding": 3, "is_polar": false, "nearest_neighbours_Å": {"Pt–Au": 2.73, "Pt–Pt": 2.74, "La–Pt": 2.93}, "neighbours": {"La1": "6 Pt (2 at 2.93, 2 at 3.00 and 2 at 3.40 Å), 4 Au (2 at 3.28 and 2 at 3.36 Å) and 1 La at 3.79 Å", "La2": "8 Pt (6 at 2.95 to 3.29 and 2 at 3.69 Å), 2 Au at 3.09 Å and 3 La (1 at 4.00 and 2 at 4.08 Å)", "Pt1": "4 Pt (2 at 2.74 and 2 at 2.77 Å) and 4 La at 2.95 Å", "Pt2": "3 Pt (1 at 2.77, 1 at 3.01 and 1 at 3.03 Å), 1 Au at 2.78 Å and 6 La (2 at 2.93, 2 at 3.29 and 2 at 3.40 Å)", "Pt3": "1 Au at 2.73 Å, 3 Pt (1 at 2.74, 1 at 3.01 and 1 at 3.53 Å) and 6 La (2 at 2.99, 2 at 3.00 and 2 at 3.69 Å)", "Au": "2 Pt at 2.73 and 2.78 Å, 1 Au at 2.77 Å and 6 La (2 at 3.09, 2 at 3.28 and 2 at 3.36 Å)"}, "lowest_mixture_of_other_formulas": [{"formula": "LaPtAu", "space_group": "Pnma", "share_of_atoms": 0.545, "formation_energy_eV_per_atom": -1.041, "structure_is_from": "our own calculations"}, {"formula": "La3Pt4", "space_group": "R-3", "share_of_atoms": 0.35, "formation_energy_eV_per_atom": -1.23, "structure_is_from": "the Materials Project"}, {"formula": "La7Pt16", "space_group": "I-42m", "share_of_atoms": 0.104, "formation_energy_eV_per_atom": -1.148, "structure_is_by_analogy": true}], "energy_above_that_mixture_meV_per_atom": 14}, "structure": {"cell": {"a": 7.43, "b": 4.084, "c": 8.491, "beta": 92.66}, "sites": [["La", "2m", 0.2311, 0, 0.6044], ["La", "2m", 0.2649, 0, 0.106], ["Pt", "1b", 0, 0.5, 0], ["Pt", "2n", 0.0367, 0.5, 0.3259], ["Pt", "2n", 0.3213, 0.5, 0.8553], ["Au", "2n", 0.4106, 0.5, 0.3535]], "relaxed_in": "r²SCAN", "before_relaxation": {"source": "a calculated one from the Alexandria database", "space_group": "P2/m", "cell": {"a": 7.494, "b": 4.05, "c": 8.578, "beta": 91.69}, "sites": [["La", "2m", 0.2336, 0, 0.6187], ["La", "2m", 0.2589, 0, 0.1135], ["Pt", "1b", 0, 0.5, 0], ["Pt", "2n", 0.0355, 0.5, 0.3286], ["Pt", "2n", 0.3459, 0.5, 0.8748], ["Au", "2n", 0.408, 0.5, 0.3601]]}}, "notes_on_the_results": {"notes": ["No lower state came from starting with parallel spins."]}, "run_times": {"relaxation_and_ground_state": ["The learned potential PET-MAD, first guess at the structure, which DFT may not use (11 atoms): 13 s on 4 vCPUs (Intel Xeon).", "Our DFT code, r²SCAN single point, 2 runs (11 atoms): 20 s (140 k-points, light settings) and 22 s (40 k-points, spin-polarised) on 4 vCPUs (AMD EPYC).", "Our DFT code, r²SCAN single point, 3 runs (11 atoms): from 11 s (140 k-points, spin-polarised, light settings) to 16 s (336 k-points) on 16 vCPUs (AMD EPYC), summing to 40 s.", "Our DFT code, r²SCAN relaxation, 2 runs (11 atoms): 15 s (336 k-points, 4 steps) and 24 s (150 k-points, 7 steps) on 16 vCPUs (AMD EPYC).", "Our DFT code, r²SCAN single point with band energies (11 atoms, 168 k-points, bands at 258 k-points): 23 s on 16 vCPUs (AMD EPYC).", "Our DFT code, r²SCAN single point with density of states (11 atoms, 72 k-points, 576-point k-mesh for the density of states): 12 s on 16 vCPUs (AMD EPYC).", "Our DFT code, r²SCAN+SOC single point with density of states (11 atoms, 72 k-points, 576-point k-mesh for the density of states): 52 s on 16 vCPUs (AMD EPYC).", "Together these used 48 vCPU-minutes."]}}